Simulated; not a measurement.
{"formula": "Mg2Hf", "space_group": "I4/mmm", "property": "magnetic ground state among collinear orders", "method": {"name": "r²SCAN", "program": "dft", "known_error": "On metals with no moment on V to Ni or in an f shell in our tests, it told rightly whether a magnet has a net moment or is an antiferromagnet in 4 of 7, gave moments to 7 of 18 that have no magnetic order, and made weak magnets' moments several times too large. Its competing phases and elements may have used any of our builds. Put on one zero, their energies agreed within 0.13 meV per atom in nine of ten, but about one magnetic run in fifty ended in another state."}, "notes": ["The moments are spins alone, and a site's is that within a sphere whose radius is about 0.4 of its atom's shortest bond.", "The values with spin–orbit coupling rest on a further run, with no atom moved and the spins started along c. All the others leave it out.", "r²SCAN can give a metal moments that are too large, or that the real one lacks, and can choose the wrong order."], "caution": "Some of these results are doubtful; see the notes after them.", "values": {"magnetic_order": "antiferromagnetic", "kind_of_order_is_decided_in_this_method": false, "net_moment_μB_per_formula_unit": 0.0, "site_moments_μB": {"Hf": [0.37, -0.37]}, "with_spin_orbit": {"sizes_of_spin_moments_μB": {"Hf": 0.36}}, "without_it_on_the_same_k_points": {"sizes_of_spin_moments_μB": {"Hf": 0.36}}, "list_of_orders": [{"order": "parallel spins", "energy_meV_per_magnetic_atom": 0}, {"order": "the ground state's order (spins opposed in 1/4 of the Hf–Hf pairs at 3.15 Å and 1/4 at 6.95 Å)", "energy_meV_per_magnetic_atom": 3.6}, {"order": "spins opposed in none of the Hf–Hf pairs at 3.15 Å and all at 6.95 Å", "energy_meV_per_magnetic_atom": 4.8}, {"order": "spins opposed in half of the Hf–Hf pairs at 3.15 Å and 1/4 at 6.95 Å (0.3 μB on Hf)", "energy_meV_per_magnetic_atom": 14.0}]}, "structure": {"cell": {"a": 3.14, "c": 13.217}, "sites": [["Mg", "4e", 0, 0, 0.3335], ["Hf", "2a", 0, 0, 0]], "relaxed_in": "r²SCAN", "starting_structure": "a calculated one from the Alexandria database"}, "ground_state": {"method": "r²SCAN", "program": "dft", "energy_above_hull_meV_per_atom": 82}, "notes_on_the_results": {"notes": ["By their coarse meshes of k-points, the list's energies can be several meV off.", "The magnetic order is undecided, since the lowest states are too close to rank with confidence. One of them has a net moment of 0.6 μB per formula unit, and the values are for another. Spins are opposed in 1/4 of the Hf–Hf pairs at 3.14 Å and in half at 4.44 Å. The spins form (101) layers 3.1 Å apart, two up and two down.", "This is the lowest state found from seven collinear starts. The list's distances and energies, per Hf, are from rougher runs with fewer k-points, on the structure relaxed from parallel spins. With the two compared states relaxed and with the full k-points, this state lies 1.4 meV per Hf below parallel spins. The list leaves out the state without moments, which lies at +26.", "In its magnetic order, a distortion strains the crystal by up to 0.6% and shifts atoms by up to 0.02 Å, which is averaged out in the structure that is given."]}}